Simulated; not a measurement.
{"formula": "Li5Ni4CoO10", "space_group": "C2/m", "property": "relaxed structure and formation energy", "method": {"name": "r²SCAN+U (U = 2.4 eV on Ni and 2.3 eV on Co)", "program": "dft", "known_error": "On oxides and halides with a U in our tests, it missed measured formation enthalpies by 0.03 eV per atom and volumes by 1% on average. Its competing phases and elements may have used any of our builds. Put on one zero, their energies agreed within 0.13 meV per atom in nine of ten, but about one magnetic run in fifty ended in another state."}, "notes": ["A learned potential took the relaxation's first steps, and DFT finished it. No distortion of lower symmetry was looked for, except any that an order of spins or orbitals brings, so the crystal may be unstable against one.", "The hull is built from a list of measured and predicted phases of these elements, in the same method. Most of those were relaxed by a learned potential and then loosely by DFT, which in a few left the potential's cell as it was.", "The energies of the metals with a U, and of O₂, F₂ and Cl₂, each have a shift that is fitted to measured formation enthalpies.", "The states at the Fermi level are averaged over about 0.1 eV.", "A label such as Li1 counts that element's sites, in the structure's order.", "The formation energy is relative to bcc Li, Ni's fitted energy, Co's fitted energy and O₂'s fitted energy.", "Our list of phases has no other structure of this formula, so none was compared.", "The relaxed crystal is itself among the listed phases, one from the Materials Project.", "r²SCAN+U can choose the wrong magnetic order, or give one to a crystal that really has none."], "caution": "Some of these results are doubtful; see the notes after them.", "structure": {"cell": {"a": 23.384, "b": 2.844, "c": 5, "beta": 93.9}, "sites": [["Li", "2a", 0, 0, 0], ["Li", "4i", 0.1996, 0, 0.404], ["Li", "4i", 0.4029, 0, 0.7982], ["Ni", "4i", 0.0998, 0, 0.7064], ["Ni", "4i", 0.3004, 0, 0.0842], ["Co", "2d", 0, 0.5, 0.5], ["O", "4i", 0.0457, 0, 0.3635], ["O", "4i", 0.153, 0, 0.0565], ["O", "4i", 0.2493, 0, 0.7781], ["O", "4i", 0.349, 0, 0.3986], ["O", "4i", 0.4497, 0, 0.1835]], "relaxed_in": "r²SCAN+U (U = 2.4 eV on Ni and 2.3 eV on Co)", "before_relaxation": {"source": "a calculated one from the Alexandria database", "space_group": "C2/m", "cell": {"a": 23.802, "b": 2.889, "c": 5.057, "beta": 94.23}, "sites": [["Li", "2a", 0, 0, 0], ["Li", "4i", 0.1999, 0, 0.4089], ["Li", "4i", 0.3971, 0, 0.7857], ["Ni", "4i", 0.1003, 0, 0.7112], ["Ni", "4i", 0.3003, 0, 0.0855], ["Co", "2d", 0, 0.5, 0.5], ["O", "4i", 0.0442, 0, 0.3698], ["O", "4i", 0.1527, 0, 0.0575], ["O", "4i", 0.249, 0, 0.7799], ["O", "4i", 0.3477, 0, 0.4038], ["O", "4i", 0.4528, 0, 0.1863]]}}, "values": {"formation_energy_eV_per_atom": -1.525, "energy_above_hull_meV_per_atom": 24, "band_gap_eV": 0.0, "states_at_fermi_level_per_eV_per_atom": 0.28, "unenhanced_sommerfeld_coefficient_mJ_per_K2_per_mol_of_atoms": 0.67, "density_g_per_cm3": 4.89, "volume_Å3_per_atom": 8.29, "magnetic_order": "ferromagnetic", "kind_of_order_is_decided_in_this_method": false, "net_moment_μB_per_formula_unit": 4.0, "dimensions_of_bonding": 3, "is_polar": false, "nearest_neighbours_Å": {"Ni–O": 1.88, "Co–O": 1.91, "Li–O": 1.99}, "neighbours": {"Li1 and Li2": "6 O at 1.99 to 2.13 Å [LiO₆ octahedron, angles 82 to 97°]", "Li3": "6 O at 2.06 to 2.29 Å [LiO₆ octahedron, uneven bonds, angles 86 to 94°]", "Ni1": "6 O at 1.94 to 2.08 Å [NiO₆ octahedron, angles 83 to 97°]", "Ni2": "6 O (2 at 1.88, 2 at 1.95 and 2 at 1.99 Å) [NiO₆ octahedron, angles 86 to 94°]", "Co": "6 O (2 at 1.91 and 4 at 1.93 Å) [CoO₆ octahedron, angles 85 to 95°]", "O1": "2 Co at 1.93 Å, 3 Li (1 at 2.04 and 2 at 2.06 Å) and 1 Ni at 2.06 Å", "O2": "3 Ni (2 at 1.95 and 1 at 2.08 Å) and 3 Li (1 at 1.99 and 2 at 2.09 Å)", "O3 and O4": "3 Ni at 1.88 to 1.99 Å and 3 Li at 2.10 to 2.29 Å", "O5": "1 Co at 1.91 Å, 2 Ni at 1.94 Å and 3 Li (2 at 2.10 and 1 at 2.15 Å)"}, "shortest_distances_of_other_pairs_Å": {"Li–Co": 2.8, "Li–Li": 2.81, "Li–Ni": 2.82, "Ni–Ni": 2.83, "Co–Co": 2.84, "Ni–Co": 2.86}, "lowest_mixture_of_other_formulas": [{"formula": "Li2NiO3", "space_group": "C2/m", "share_of_atoms": 0.6, "formation_energy_eV_per_atom": -1.604, "structure_is_from": "the Materials Project"}, {"formula": "NiO", "space_group": "Fm-3m", "share_of_atoms": 0.2, "formation_energy_eV_per_atom": -1.234, "structure_is_from": "the Materials Project"}, {"formula": "LiCoO2", "space_group": "R-3m", "share_of_atoms": 0.2, "formation_energy_eV_per_atom": -1.699, "structure_is_from": "the Materials Project"}], "energy_above_that_mixture_meV_per_atom": 24}, "measured": ["Measured on LiNi0.8Co0.2O2 (alloy, α-NaFeO2 type, R-3m): density 4.8 g/cm³ (dense PLD film grown above 400 °C)."], "notes_on_the_results": {"notes": ["Through its 6 O, Li1 shares edges with 6 Li, 2 Ni and 4 Co, and corners with 6 Ni. Through its 6 O, Li2 shares edges with 6 Li and 6 Ni, and corners with 6 Ni. Through its 6 O, Li3 shares edges with 6 Li, 5 Ni and 1 Co, and corners with 3 Ni and 3 Co. Through its 6 O, Ni1 shares edges with 6 Li, 4 Ni and 2 Co, and corners with 6 Li. Through its 6 O, Ni2 shares edges with 6 Li and 6 Ni, and corners with 6 Li. Through its 6 O, Co shares edges with 6 Li, 4 Ni and 2 Co, and corners with 6 Li.", "The magnetic order is undecided, since the lowest states are too close to rank with confidence.", "Occupations of the d shells' natural orbitals, out of 1 for each spin, with U = 2.3 eV on Co and 2.4 eV on Ni: Ni1, majority 1.00 × 3, 0.99, 0.76 and minority 1.00 × 3, 0.26, 0.22; Ni2, majority 0.99 × 3, 0.93, 0.62 and minority 1.00 × 3, 0.36, 0.28; Co, majority 1.00 × 2, 0.99, 0.35, 0.34 and minority 0.99, 0.97 × 2, 0.33 × 2.", "The electrons with a U may settle in several states, and this is the lowest that a search found in this cell.", "The crystal comes out as a metal with its U, which suits insulators: a U favours moments, and an order of charges or orbitals that would open a gap can be missed."]}, "run_times": {"relaxation_and_ground_state": ["The learned potential PET-OMat, first guess at the structure, which DFT may not use (20 atoms): 6 s on 4 vCPUs (AMD EPYC).", "r²SCAN+U single point, 5 runs (20 atoms, spin-polarised): from 15 s (49 k-points, light settings) to 52 s (64 k-points) on 4 vCPUs (Intel Xeon), summing to 2.5 min.", "r²SCAN+U single point, 34 runs: from 8 s (20 atoms, 192 k-points, spin-polarised, light settings) to 6.9 min (40 atoms, 900 k-points, spin-polarised) on 16 vCPUs, summing to 38 min.", "r²SCAN+U search for the lowest filling of the orbitals, 3 runs (20 atoms, 15 k-points, spin-polarised, light settings): 24 s to 7.4 min each on 4 vCPUs (Intel Xeon), summing to 15 min.", "r²SCAN+U relaxation, 2 runs (spin-polarised, 9 steps): 3.5 min (20 atoms, 320 k-points) and 15 min (40 atoms, 120 k-points) on 16 vCPUs.", "r²SCAN+U single point, 4 runs (spin-polarised): from 28 s (20 atoms, 192 k-points, light settings) to 2.2 min (20 atoms, 1,625 k-points) on 16 vCPUs, summing to 4.7 min.", "r²SCAN+U relaxation, 7 runs (spin-polarised): from 24 s (20 atoms, 240 k-points, 2 steps) to 5.7 min (20 atoms, 1,625 k-points, 9 steps) on 16 vCPUs, summing to 13 min.", "r²SCAN+U single point with band energies, 3 runs (20 atoms, 1,625 k-points, spin-polarised): from 59 s (bands at 463 k-points) to 99 s (bands at 18 k-points) on 16 vCPUs, summing to 4.1 min.", "Together these used 22 vCPU-hours."]}}